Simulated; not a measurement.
{"formula": "Y8AuAs3Te4", "space_group": "R-3m", "property": "relaxed structure and formation energy", "method": {"name": "r²SCAN+rVV10", "program": "dft", "known_error": "On compounds with a large volume per atom in our tests, it missed measured formation enthalpies by 0.06 eV per atom and volumes by 1.7% on average. Its competing phases and elements may have used any of our builds. Put on one zero, their energies agreed within 0.13 meV per atom in nine of ten, but about one magnetic run in fifty ended in another state."}, "notes": ["A learned potential took the relaxation's first steps, and DFT finished it. No distortion of lower symmetry was looked for, except any that an order of spins or orbitals brings, so the crystal may be unstable against one.", "The values with spin–orbit coupling rest on a further run, with no atom moved and the spins started along c. All the others leave it out.", "The hull is built from a list of measured and predicted phases of these elements, in the same method. Most of those were relaxed by a learned potential and then loosely by DFT, which in a few left the potential's cell as it was.", "In our tests the cohesive energies of 22 transition metals missed by 0.4 eV per atom on average, and a compound carries its elements' errors in proportion.", "The states at the Fermi level are averaged over about 0.1 eV.", "A label such as Y1 counts that element's sites, in the structure's order.", "The formation energy is relative to hcp Y (ferromagnetic in r²SCAN+rVV10, unlike the real metal; the moments lower that metal by about 40 meV per Y atom), fcc Au, grey As and trigonal Te.", "Our list of phases has no other structure of this formula, so none was compared."], "caution": "Some of these results are doubtful; see the notes after them.", "structure": {"cell": {"a": 8.431, "c": 21.009}, "sites": [["Y", "6c", 0, 0, 0.2608], ["Y", "18h", 0.1669, 0.8331, 0.5929], ["Au", "3a", 0, 0, 0], ["As", "9e", 0.5, 0, 0], ["Te", "3b", 0, 0, 0.5], ["Te", "9d", 0.5, 0, 0.5]], "relaxed_in": "r²SCAN+rVV10", "before_relaxation": {"source": "a calculated one from the Alexandria database", "space_group": "R-3m", "cell": {"a": 8.477, "c": 21.138}, "sites": [["Y", "6c", 0, 0, 0.2608], ["Y", "18h", 0.1658, 0.8342, 0.5925], ["Au", "3a", 0, 0, 0], ["As", "9e", 0.5, 0, 0], ["Te", "3b", 0, 0, 0.5], ["Te", "9d", 0.5, 0, 0.5]]}}, "values": {"formation_energy_eV_per_atom": -1.622, "energy_above_hull_meV_per_atom": 38, "cohesive_energy_eV_per_atom": 5.23, "band_gap_eV": 0.0, "states_at_fermi_level_per_eV_per_atom": 0.43, "unenhanced_sommerfeld_coefficient_mJ_per_K2_per_mol_of_atoms": 1.02, "density_g_per_cm3": 6.33, "volume_Å3_per_atom": 26.94, "magnetic_order": "ferromagnetic", "kind_of_order_is_decided_in_this_method": false, "net_moment_μB_per_formula_unit": 0.81, "formation_energy_with_spin_orbit_eV_per_atom": -1.626, "band_gap_with_spin_orbit_eV": 0.0, "states_at_fermi_level_with_spin_orbit_per_eV_per_atom": 0.5, "dimensions_of_bonding": 3, "is_polar": false, "nearest_neighbours_Å": {"Y–As": 2.87, "Y–Au": 2.88, "Y–Te": 3.12}, "neighbours": {"Y1": "3 As at 2.87 Å and 3 Te at 3.14 Å [YAs₃Te₃ octahedron, angles 84 to 94°]", "Y2": "1 Au at 2.88 Å, 2 As at 2.89 Å and 3 Te at 3.12 Å", "Au": "6 Y at 2.88 Å [octahedron, angles 86 to 94°]", "As": "6 Y (2 at 2.87 and 4 at 2.89 Å)", "Te1": "6 Y at 3.12 Å", "Te2": "6 Y (4 at 3.12 and 2 at 3.14 Å)"}, "shortest_distances_of_other_pairs_Å": {"Y–Y": 3.92}, "lowest_mixture_of_other_formulas": [{"formula": "Y2AsTe", "space_group": "P6_3/mmc", "share_of_atoms": 0.75, "formation_energy_eV_per_atom": -1.787, "structure_is_by_analogy": true}, {"formula": "Y6AuTe5", "space_group": "C2/m", "share_of_atoms": 0.15, "formation_energy_eV_per_atom": -1.502, "structure_is_from": "Alexandria"}, {"formula": "YAu", "space_group": "Cmcm", "share_of_atoms": 0.1, "formation_energy_eV_per_atom": -0.939, "structure_is_from": "the Materials Project"}], "energy_above_that_mixture_meV_per_atom": 38}, "notes_on_the_results": {"notes": ["Through its 3 As and 3 Te, Y1 shares edges with 12 Y, and corners with 6 Y (Y–As/Te–Y 180°). Through its 2 As and 3 Te, Y2 shares edges with 8 Y, and corners with 9 Y (Y–As/Te–Y 85 to 180°). That count leaves out Au.", "The magnetic order is undecided, since a rougher run with opposed spins, which are slight within the atomic spheres, ended near or below parallel spins and wasn't followed up. DFT often gives a metal weak moments that the real one lacks, so this one's may not be real."]}, "run_times": {"relaxation_and_ground_state": ["The learned potential PET-MAD, first guess at the structure, which DFT may not use (16 atoms): 11 s on 4 vCPUs (AMD EPYC).", "r²SCAN+rVV10 single point, 2 runs (16 atoms): 24 s (108 k-points, light settings) and 38 s (3×3×3 k-mesh, spin-polarised) on 4 vCPUs.", "r²SCAN+rVV10 single point, 9 runs (spin-polarised): from 11 s (16 atoms, 108 k-points, light settings) to 44 s (16 atoms, 8×8×8 k-mesh) on 16 vCPUs, summing to 3.4 min.", "r²SCAN+rVV10 relaxation (16 atoms, 108 k-points, spin-polarised, 6 steps): 33 s on 16 vCPUs (AMD EPYC).", "r²SCAN+rVV10 single point with band energies (16 atoms, 8×8×8 k-mesh, bands at 65 k-points, spin-polarised): 65 s on 16 vCPUs (AMD EPYC).", "r²SCAN+rVV10 single point with density of states (16 atoms, 50 k-points, 400-point k-mesh for the density of states, spin-polarised): 20 s on 16 vCPUs (AMD EPYC).", "r²SCAN+rVV10+SOC single point with density of states (16 atoms, 50 k-points, 400-point k-mesh for the density of states): 57 s on 16 vCPUs (AMD EPYC).", "Together these used 1.8 vCPU-hours."]}}